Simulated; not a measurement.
{"formula": "LiSrCrF6", "space_group": "P312", "property": "magnetocrystalline anisotropy and orbital moments", "method": {"name": "r²SCAN with spin–orbit coupling, in the projected form, by second variation", "program": "dft", "known_error": "On insulators with first-row d³ or high-spin d⁵ ions in our tests, it missed the measured anisotropy by up to 0.35 meV per magnetic atom. On eight of those in the DFT code, second variation missed by up to 0.13 meV, which was half of that crystal's measured value, and gave the wrong sign for one with a tiny anisotropy. r²SCAN has no unique form for spins that can tilt. On 60 random magnets with small cells, in the DFT code but with older PAW data and coarser k-meshes, the spin–orbit part in its multicollinear form, which we trust less, differed from the projected form's by a median of 21%, and had the other sign for 6. In the projected form, second variation came within 10% of self-consistent runs for 56 of the 58 of those that had both."}, "notes": ["These values belong to the calculated collinear order, which may well not be the real one, and another order would have others.", "The anisotropy is for 0 K, and includes the dipolar energy. We haven't tested the orbital moments against measurements.", "The remaining notes are on the crystal's structure and ground state.", "In our tests on five chlorides and bromides, the gap in r²SCAN with a U was up to 1.5 eV too narrow. We have tested no fluoride, whose gap may be several eV too narrow.", "r²SCAN+U can choose the wrong magnetic order, or give one to a crystal that really has none."], "caution": "Some of these results are doubtful; see the notes after them.", "structure": {"cell": {"a": 5.153, "c": 5.225}, "sites": [["Li", "1a", 0, 0, 0], ["Sr", "1d", "1/3", "2/3", 0.5], ["Cr", "1e", "2/3", "1/3", 0], ["F", "6l", 0.349, 0.0408, 0.2076]], "relaxed_in": "r²SCAN+U (U = 1 eV on Cr)", "starting_structure": "a calculated one from the Alexandria database"}, "values": {"anisotropy_constant_MJ_per_m3": 0.0029, "anisotropy_energy_meV_per_magnetic_atom": 0.0022, "easy_axis": "c", "direction_is_clear_of_the_known_error": false, "spin_magnetisation_T": 0.29, "orbital_moments_μB": {"spins along c": {"Cr": -0.025}, "spins along [1 −1 0]": {"Cr": -0.025}}}, "ground_state": {"method": "r²SCAN+U", "program": "dft", "energy_above_hull_meV_per_atom": 0, "magnetic_order": "ferromagnetic", "kind_of_order_is_decided_in_this_method": false}, "notes_on_the_results": {"notes": ["Spin–orbit coupling is added to the collinear state by second variation. In r²SCAN the spin moments within atomic spheres are Cr 2.40 μB. This calculation leaves out the U, so its moments and gap differ from the ground state's. Without spin–orbit coupling, and on a rough k-mesh, the gap is about 3.8 eV.", "The easy axis comes out as c. Spins at right angles to it, along [1 −1 0], cost 0.0022 meV per magnetic atom more, so K = 0.0029 MJ/m³, to within about 0.0003 from the k-points and their smearing. K is less than semilocal functionals usually miss by in an insulator, so which direction is easier isn't settled.", "In meV per magnetic atom, the energy along [1 −1 0] less that along c is made of +0.0055 from spin–orbit coupling in second variation and −0.0033 from the dipolar fields between the atoms (without a sample's shape). Half the change in each element's spin–orbit energy is Li +0.0000, Sr −0.0003, Cr +0.0054, F +0.0003. That splits what two elements cause together equally between them, and would add up to the first part if second order were exact.", "Orbital moments are means over a site's atoms, projected on orthogonalised (Löwdin) atomic orbitals, in second variation, and positive where parallel to the atom's spin.", "The anisotropy field 2|K|/M would be 0.0251 T and the hardness 0.21, but no field, magnetic hardness or energy product is given as a value, since K's sign isn't settled.", "The dipolar part is summed over the spin density of the run without spin–orbit coupling. It leaves out each atom's field on itself, taking an atom to be all the points that lie nearest to it. With touching spheres as the atoms, it would be −0.0023 meV per magnetic atom, in place of −0.0033.", "In its projected form, r²SCAN sees the spin density only along the direction that is being tested, so a tilt of the spins away from that direction has no exchange field.", "The finest k-mesh has 648 points, with a smearing of 0.05 eV. The directions are compared by their free energies at that smearing. The PAW data and the cutoff, of 627 eV, are the defaults of the DFT code.", "The remaining notes are on the crystal's structure and ground state.", "The magnetic order is undecided, since the lowest states are too close to rank with confidence.", "The gap depends on the order: in r²SCAN+U and on the same k-points, another state, with opposed spins and no net moment, has a gap that is 0.09 eV wider."]}, "run_times": {"this_property": ["r²SCAN single point (9 atoms, 81 k-points, spin-polarised): 17 s on 4 vCPUs (Intel Xeon).", "NumPy and SciPy, dipolar sum over the spin density: 8 s on 4 vCPUs (Intel Xeon).", "r²SCAN single point with force-theorem magnetic anisotropy, continued from the converged state (9 atoms, 81 k-points, 648-point k-mesh for the non-self-consistent bands, spin-polarised): 89 s on 4 vCPUs (Intel Xeon).", "Together these used 7.6 vCPU-minutes."]}}